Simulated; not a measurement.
{"formula": "CePa8", "space_group": "I4/mmm", "property": "plasma frequency and Fermi velocity", "method": {"name": "r²SCAN", "program": "The DFT code and BoltzTraP2 26.3.1", "known_error": "In our tests on 28 metals, its plasma frequencies missed the measured ones by 13% in the median and were mostly too high, most of all in the magnets Fe and FeSn, at 1.7 and 2.6 times the measured."}, "notes": ["BoltzTraP2 interpolated the bands from 4305 irreducible k-points. The sums over the Fermi surface are at 300 K, without spin–orbit coupling. The plasma frequency is Drude's, unscreened. All electrons are taken to have one mean free path λ, which isn't calculated. Correlations that make electrons heavier are left out.", "In reality an actinide's 5f bands are much changed by spin–orbit coupling and by correlation, which are left out, so these figures are only a rough guide wherever those bands reach the Fermi level.", "Where Ce's 4f states lie at the Fermi level, their correlation can make the real velocity and plasma frequency far lower.", "The remaining notes are on the crystal's structure and ground state.", "Few compounds of Pa have been made, so a missing competing phase is likelier than usual.", "r²SCAN leaves the 4f electron of trivalent Ce at the Fermi level, which can make an insulator a metal. A partly filled 4f shell has several states in r²SCAN, and a calculation can end in one that is up to 0.1 eV per atom above the lowest.", "DFT can miss strong correlation in the 5f bands of protactinium, so the real states at the Fermi level may be quite different."], "structure": {"cell": {"a": 9.892, "c": 4.644}, "sites": [["Ce", "2a", 0, 0, 0], ["Pa", "8h", 0.3325, 0.3325, 0], ["Pa", "8i", 0.3338, 0, 0]], "relaxed_in": "r²SCAN", "starting_structure": "a calculated one from the Alexandria database"}, "values": {"plasma_frequency_eV": 7.0, "rms_fermi_velocity_1e5_m_per_s": 5.31, "resistivity_times_mean_free_path_1e-16_ohm_m2": 5.58, "lowest_plasma_frequency_eV": 6.98, "highest_plasma_frequency_eV": 7.0, "resistivity_times_mean_free_path_along_best_axis_1e-16_ohm_m2": 5.55, "resistivity_times_mean_free_path_along_worst_axis_1e-16_ohm_m2": 5.62}, "ground_state": {"method": "r²SCAN", "program": "dft", "energy_above_hull_meV_per_atom": 43, "magnetic_order": "none"}, "notes_on_the_results": {"notes": ["The plasma frequency is 7.00 eV in the ab plane and 6.98 along c, with a root mean square of 7.00. On their own k-mesh, these sums have 1.68 states per eV and atom at the Fermi level.", "The resistivity times λ is 5.55 × 10⁻¹⁶ Ω m² in the ab plane and 5.62 along c, with a harmonic mean of 5.58."]}, "run_times": {"this_property": ["r²SCAN single point with band energies (9 atoms, 192 k-points, bands at 42 k-points): 15 s on 4 vCPUs (AMD EPYC).", "r²SCAN single point with band energies, 14 runs (9 atoms, 192 k-points): from 10 s (bands at 240 k-points) to 47 s (bands at 797 k-points) on 16 vCPUs, summing to 5.1 min.", "BoltzTraP2, band interpolation and Boltzmann transport, 5 runs (9 atoms, 19 bands): from 7 s (42 irreducible k-points) to 34 s (1,595 irreducible k-points) on 4 vCPUs (AMD EPYC), summing to 75 s.", "BoltzTraP2, band interpolation and Boltzmann transport (9 atoms, 19 bands, 4,305 irreducible k-points): 95 s on 32 vCPUs (AMD EPYC).", "Together these used 2.3 vCPU-hours."]}}